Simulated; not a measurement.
{"formula": "AcOsAl4Si2", "space_group": "P4/mmm", "property": "Mössbauer parameters", "of": {"nucleus": "189Os"}, "method": {"name": "r²SCAN", "program": "dft", "known_error": "These runs use's own PAW data, which differ from the ground state's."}, "notes": ["The parameters are for atoms at rest. Velocities are for the γ ray of 36.2 keV. The coupling is eQVzz, for the ground level's tabulated quadrupole moment Q of +860 mb (Stone, IAEA, INDC(NDS)-0833, 2021).", "The isomer shift is against a source of ¹⁸⁹Ir, from the density at the nucleus by a straight line that is fitted to the measured shifts of 5 sites. So few sites, none of them in an alloy, make the known error itself unsure, and three of them are complex ions, which we calculated in salts of our own choice. We haven't compared this nucleus's calculated couplings with measured ones.", "Spin–orbit coupling is left out, which can move the gradients at and beside Os. In our tests it moved some heavy elements' by next to nothing, and Bi's in Bi₂Se₃ by over half."], "caution": "Some of these results are doubtful; see the notes after them.", "structure": {"cell": {"a": 4.28, "c": 8.295}, "sites": [["Ac", "1a", 0, 0, 0], ["Os", "1b", 0, 0, 0.5], ["Al", "4i", 0, 0.5, 0.3384], ["Si", "2h", 0.5, 0.5, 0.1433]], "relaxed_in": "r²SCAN", "starting_structure": "a guess, made by putting other elements into another crystal's structure, and relaxing or resizing it with learned potentials"}, "values": {"sites": {"Os": {"isomer_shift_mm_per_s": -0.69, "quadrupole_coupling_mm_per_s": -2.67, "Vzz_1e21_V_per_m2": -3.75, "asymmetry": 0, "Vzz_axis": "along c"}}}, "ground_state": {"method": "r²SCAN", "program": "dft", "energy_above_hull_meV_per_atom": 6, "magnetic_order": "none"}, "notes_on_the_results": {"notes": ["At Os, a coarser mesh of k-points changes the quadrupole coupling by 0.33 mm/s.", "By Löwdin's projections in the DFT code, Os's d orbitals hold 7.53 electrons, and dxy + dx²−y² − (dxz + dyz)/2 − dz² is +0.08, with z along the axis of Vzz. These counts move charge from anions to cations, so they compare only between sites with like neighbours, and to about 0.03 electron. A positive imbalance makes Vzz more positive, but uneven p orbitals, which aren't counted, often outweigh it."]}, "run_times": {"this_property": ["r²SCAN single point with electric field gradients (8 atoms, 2,560 k-points): 63 s on 4 vCPUs (Intel Xeon).", "r²SCAN single point with electric field gradients on a coarser k-mesh as a check (8 atoms, 1,210 k-points): 23 s on 4 vCPUs (Intel Xeon).", "r²SCAN single point (8 atoms, 576 k-points): 9 s on 4 vCPUs (AMD EPYC).", "Together these used 6.3 vCPU-minutes."]}}